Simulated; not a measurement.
{"formula": "Sr3Zn2Bi4", "space_group": "C2/m", "property": "optical response and colour of a metal", "method": {"name": "r²SCAN+rVV10", "program": "dft", "known_error": "In our tests on 21 metals, its reflectance near 633 nm missed the measured one by 4 percentage points in the median, but by 19 to 28 in copper, TiN and AuAl₂, and in an earlier test by 38 in VN."}, "notes": ["The spectrum is that of independent particles, without local fields or spin–orbit coupling. The free electrons' damping isn't calculated, but taken as 0.1 eV. The transitions between bands are smeared by 0.1 eV, and their lifetimes, which would smooth peaks and dips, are left out.", "A reflectance is a flat surface's at normal incidence, and the colour is that of its mirror reflection in daylight. They and ε are means over polarisations. The film is free-standing and has that mean ε, and the sunlight is AM1.5G. The sphere is far smaller than the wavelength, and a value for a range is a mean over photon energy.", "The lowest plasmon is taken as the first energy at which ε₁ rises through zero with an ε₂ under 2, or under 5 if that zero is sharp. The strongest peak of energy loss can lie far higher. Over 8 eV ε₁ often grazes zero, so the plasmon can be many eV wide, and another zero could have counted. Its energy hasn't been tested against measurement."], "values": {"unscreened_plasma_energy_of_free_electrons_eV": 2.64, "least_unscreened_plasma_energy_over_polarisations_eV": 1.1, "polarisation_of_plasmon_and_onset": "in the direction in which the crystal conducts best", "lowest_plasmon_eV": 10.96, "interband_onset_eV": null, "reflectance_percent": {"450 nm": 50, "550 nm": 44, "633 nm": 43, "650 nm": 44}, "permittivity_at_633_nm": {"ε1": 8.3, "ε2": 13}, "interband_ε2": {"0.5 eV": 27, "0.75 eV": 24, "1 eV": 16, "1.25 eV": 11, "1.5 eV": 11, "2 eV": 12, "3 eV": 16, "5 eV": 6.9}, "colour_CIELAB": {"L*": 72, "a*": 0, "b*": -5, "C*": 5}, "sunlight_absorbed_by_an_opaque_piece_percent": 53, "daylight_through_a_10_nm_film_percent": 30, "width_of_hyperbolic_range_eV": 0.03, "absorption_of_a_small_sphere_in_water_um2_per_um3": {"400 to 700 nm": 12, "700 to 1350 nm": 5.4}, "mean_interband_ε2_from_800_to_2500_nm": 17}, "structure": {"cell": {"a": 13.69, "b": 4.574, "c": 9.971, "beta": 115.48}, "sites": [["Sr", "2a", 0, 0, 0], ["Sr", "4i", 0.3704, 0, 0.307], ["Zn", "4i", 0.3072, 0, 0.6413], ["Bi", "4i", 0.0886, 0, 0.3953], ["Bi", "4i", 0.3005, 0, 0.9142]], "relaxed_in": "r²SCAN+rVV10", "starting_structure": "a calculated one from the Alexandria database"}, "ground_state": {"method": "r²SCAN+rVV10", "program": "dft", "energy_above_hull_meV_per_atom": 94, "magnetic_order": "none"}, "notes_on_the_results": {"notes": ["The free electrons' plasma energy is 2.64 eV (3.4 at 25° from c, 2.9 along b and 1.1 at 51° from a). The plasmon is given for light polarised in the direction in which the crystal conducts best. That polarisation's ε₁ first rises through zero at 1.63 eV, but with an ε₂ of 16 that is too damped to count as a plasmon. The lowest zero that is sharp, or has little loss, is the plasmon at 10.96 eV.", "Up to 8 eV, the mean ε₂ of the transitions between bands has a local peak of 18 at 2.8 eV. For light polarised in the direction in which the crystal conducts best, the ε₂ of the transitions between bands is already over 1 at 0.3 eV, the lowest energy that is looked at, so no onset is given. A clear window, in which it stays under 1 just above the plasmon, is looked for only where the plasmon lies under 5 eV.", "At 633 nm, by axis, ε is −0.48 + 13i at 30° from c, 11 + 12i along b and 14 + 13i at 55° from a. Depending on the polarisation, the reflectance runs from 40 to 47%, a contrast of 7 points.", "The absorption of a small sphere of it in water has no strong, clear peak between 0.5 and 5 eV, but rises to 79 μm² per μm³ by 5 eV. The sphere's plasmon needs ε₁ near −3.5 and a small ε₂.", "From 0.3 eV, the lowest energy that is looked at, to 1.63 eV, ε₁ is negative for one polarisation and positive for another, and that is the widest of several such stretches. But to count as hyperbolic it has to be larger in size than ε₂ in both, and no such range is 0.05 eV wide. Within that stretch it comes nearest at 0.42 eV, where ε is −25 + 23i along b and 8.9 + 8.3i at 55° from a.", "The remaining notes are on the crystal's structure and ground state.", "Another structure of this formula, one from Alexandria in space group C2/m too but with its atoms arranged differently, lies 69 meV per atom below the crystal."]}, "run_times": {"this_property": ["r²SCAN+rVV10 single point with independent-particle optics (9 atoms, 240 k-points, 149 bands, k·p interpolation between the k-points): 66 s on 16 vCPUs (Intel Xeon)."]}}